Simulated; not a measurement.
{"formula": "SrSc2(SeO3)4", "space_group": "P-1", "property": "point defect", "of": {"defect": "interstitial H"}, "method": {"name": "HSE06 supercell at one k-point, with the atoms held where r²SCAN left them after a search in PBEsol, and corrected for its size", "program": "VASP 6.6.1, with our DFT code for the band gap and the permittivities, and pydefect 0.10.1 for the correction"}, "notes": ["Charges from +1 to −1 were calculated, in a supercell of 76 atoms whose images lie 10.6 Å apart. There, at one mean-value k-point, away from Γ, VASP relaxed eleven defect structures with PBEsol, and then, with r²SCAN, the best at each charge that the defect held. A relaxation stops, often at its first step in the second functional, once it is predicted to gain under 4 meV more in the first or 8 meV in the second, and that gain is counted. One that runs out of steps may have up to 50 meV left. The size correction (after Kumagai and Oba) uses a static permittivity of 9 to 46 by axis.", "Only its likeliest places were calculated, so a lower one may have been missed. Only the nearest neighbours are listed, so longer bonds may be left out.", "The remaining notes are on the crystal's structure and ground state.", "The gap in r²SCAN is typically 20 to 30% too narrow, by our tests."], "caution": "Some of these results are doubtful; see the notes after them.", "values": {"host_band_gap_eV": 5.63, "stable_charges": [1, -1], "transition_levels": [{"charges": "+1/-1", "above_valence_band_eV": 3.36, "below_conduction_band_eV": 2.27}]}, "structure": {"cell": {"a": 5.323, "b": 7.026, "c": 7.769, "alpha": 85.86, "beta": 89.14, "gamma": 84.6}, "sites": [["Sr", "1a", 0, 0, 0], ["Sc", "1b", 0, 0, 0.5], ["Sc", "1e", 0.5, 0.5, 0], ["Se", "2i", 0.0111, 0.5472, 0.7337], ["Se", "2i", 0.478, 0.1924, 0.6921], ["O", "2i", 0.023, 0.7098, 0.5642], ["O", "2i", 0.1489, 0.6528, 0.8983], ["O", "2i", 0.2365, 0.9385, 0.2835], ["O", "2i", 0.2837, 0.0168, 0.6795], ["O", "2i", 0.3016, 0.4285, 0.2198], ["O", "2i", 0.4161, 0.2388, 0.9029]], "relaxed_in": "r²SCAN", "starting_structure": "a guess, made by putting other elements into another crystal's structure, and relaxing or resizing it with learned potentials"}, "ground_state": {"method": "r²SCAN", "program": "our DFT code", "energy_above_hull_meV_per_atom": 2, "magnetic_order": "none"}, "notes_on_the_results": {"notes": ["VASP then ran HSE06 on four of the defect's structures and on the perfect cell, with the atoms held. Those are the states that were stable in r²SCAN or might become so, and the hybrid hasn't tested any other charge. The valence-band top is the perfect cell's highest level, moved by r²SCAN's step from its k-point to the true top, and the gap of 5.6 eV is HSE06's by our DFT code.", "As the Fermi level rises through the gap, the defect's charge goes from +1 to −1. (+1/−1) lies 3.36 eV above the valence-band top and 2.27 eV below the conduction-band bottom. It takes more than one electron at once (negative U), and there the charge 0 lies 0.22 eV higher.", "Counting from the valence-band top, the study from r²SCAN's energies, in the same gap, has (+1/−1) at 3.24 eV.", "At a charge of +1, it has 1 O at 1.02 Å. At a charge of −1, it has 1 O at 0.98 Å, and one O atom has moved 1.4 Å towards it.", "In r²SCAN the lowest state at a charge of −1 came from the proton's own structure, and lies 1.11 eV below the best from the other starting structures. From +1 to that state the H stays bonded to O, and one Se–O bond lengthens from 1.84 to 2.91 Å.", "HSE06 often makes so wide a gap too narrow, by a few tenths of an eV or, in the widest, by over 2 eV, so levels may lie further from one edge or both than is given, and one just inside the true gap may be missed."], "on_the_method": {"known_error": "This sort of defect wasn't checked systematically, but donors' levels deeper than 0.1 eV were 0.3 eV from measured ones on average, and anion vacancies' 0.5 eV."}}, "run_times": {"this_property": ["Our DFT code, r²SCAN single point (19 atoms, 36 k-points): 10 s on 4 vCPUs (Intel Xeon).", "Our DFT code, HSE06 single point with band energies (19 atoms, 24 k-points, bands at 4 k-points): 1.9 min on 16 vCPUs (AMD EPYC).", "Our DFT code, r²SCAN single point with band energies (19 atoms, 64 k-points, bands at 4 k-points): 9 s on 16 vCPUs (AMD EPYC).", "Our DFT code, r²SCAN DFPT Γ-point phonons, permittivity and Born charges with their ground state (19 atoms, 36 k-points, further k-points of its own for the field's response): 46 s on 16 vCPUs (AMD EPYC).", "pydefect, finite-size charge corrections, 15 runs: 2 to 5 s each on 4 vCPUs, summing to 58 s.", "Its runs, timed or not, include those on the perfect crystal, and the semilocal search for the defect's structures."]}}